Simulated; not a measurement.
{"formula": "YAl3N4", "space_group": "Cm", "property": "a dopant's or impurity's charge states, levels and formation energy", "of": {"defect": "Rh on Y's site"}, "series": ["Guests on Y's site in YAl3N4 (Cm)", "Rh on Y's site in different crystals"], "results": {"r²SCAN": {"method": {"name": "r²SCAN supercell at one k-point, searched from several starting structures in PBEsol, corrected for its size, and set against HSE06's band edges, with the energies of the states that are stable or nearly so from a larger supercell of 144 atoms", "program": "VASP 6.6.1 for the supercells and the alignment of the band edges, and our DFT code for the host's permittivities, gap in HSE06 and competing phases, with our own scripts for the search, the relaxations and the size correction", "known_error": "As it's run here, against 33 measured levels of 4d and 5d metals on a site (21 in Si or Ge), this method was 0.18 eV off on average, or 14% of the gap (35% at worst), and mostly too high, where guessing mid-gap is 26% off. Any that it didn't find in the gap (5) count as at its edge. That passed our mark. The tests of the method as it's run here weren't blind: the calculation, and our rules for which values count, were refined after results on those cases had been seen, though nothing was fitted to them. Formation energies were checked only for 8 interstitial 3d metals in Si, and were 0.43 eV (16%) from measured ones on average, and mostly too low.", "formation_energies": "They are VASP's, all lowered by 0.03 eV, which is our DFT code's difference from it on single points at a charge of +1, each with its own elements. That is because VASP's PAW files here are lighter."}, "values": {"host_band_gap_in_HSE06_eV": 3.71, "stable_charges": [3, 2, 1, 0, -1, -2, -3], "transition_levels": [{"charges": "+3/+2", "above_valence_band_eV": 0.12, "below_conduction_band_eV": 3.59}, {"charges": "+2/+1", "above_valence_band_eV": 1.0, "below_conduction_band_eV": 2.71}, {"charges": "+1/0", "above_valence_band_eV": 1.89, "below_conduction_band_eV": 1.82}, {"charges": "0/-1", "above_valence_band_eV": 2.59, "below_conduction_band_eV": 1.12}, {"charges": "-1/-2", "above_valence_band_eV": 3.46, "below_conduction_band_eV": 0.25}, {"charges": "-2/-3", "above_valence_band_eV": 3.71, "below_conduction_band_eV": 0.0}], "formation_energy_with_fermi_level_at_valence_band_top_eV": {"+4": -0.33, "+3": -1.04, "+2": -0.92, "+1": 0.08, "0": 1.97, "-1": 4.56, "-2": 8.02, "-3": 11.72, "-4": 16.39}, "formation_energy_with_fermi_level_in_mid_gap_eV": 1.93, "growth_for_these_energies": {"favours_the_defect": "most", "chemical_potentials_from_elements_at_0_K_eV": {"Rh": -0.1, "Y": -2.89}, "in_equilibrium_with": ["the phases into which the crystal would decompose, in its place", "N₂ gas at 1000 K and 1 bar", "solid RhAl from the Materials Project", "solid AlN from the Materials Project", "solid YN from the Materials Project"]}, "unpaired_electrons": {"+3": 1, "+2": 0, "+1": 1, "0": null, "-1": 3, "-2": null, "-3": 1}, "capture_of_a_carrier": {"charge_before": 0, "captures": "hole", "zero_phonon_line_eV": 1.89, "relaxation_energy_eV": 0.47, "mean_phonon_energy_meV": 73, "huang_rhys_factor": 6.4, "classical_barrier_to_nonradiative_capture_eV": 1.08, "emission_peak_if_radiative_eV": 1.42, "emission_width_at_300_K_eV": 0.46}}, "bader_charges": {"method": "Bader's partition of r²SCAN's density in our DFT code, on VASP's structures and spins, in units of e. They are usually much smaller than formal charges.", "by_the_cell's_charge": {"+3": {"guest": 1.18, "atom_that_it_replaces": 1.93, "nearest_neighbours": [{"element": "N", "count": 4, "mean_charge": -1.66, "in_the_perfect_crystal": -2.27}]}, "+2": {"guest": 1.1, "atom_that_it_replaces": 1.93, "nearest_neighbours": [{"element": "N", "count": 4, "mean_charge": -1.76, "in_the_perfect_crystal": -2.27}]}, "+1": {"guest": 0.94, "atom_that_it_replaces": 1.93, "nearest_neighbours": [{"element": "N", "count": 4, "mean_charge": -1.89, "in_the_perfect_crystal": -2.27}]}, "0": {"guest": 0.72, "atom_that_it_replaces": 1.93, "nearest_neighbours": [{"element": "N", "count": 4, "mean_charge": -1.99, "in_the_perfect_crystal": -2.27}]}, "−1": {"guest": 0.58, "atom_that_it_replaces": 1.93, "nearest_neighbours": [{"element": "N", "count": 4, "mean_charge": -2.12, "in_the_perfect_crystal": -2.27}]}, "−2": {"guest": 0.2, "atom_that_it_replaces": 1.93, "nearest_neighbours": [{"element": "N", "count": 4, "mean_charge": -2.19, "in_the_perfect_crystal": -2.27}]}, "−3": {"guest": -0.37, "atom_that_it_replaces": 1.93, "nearest_neighbours": [{"element": "Al", "count": 1, "mean_charge": 2.32, "in_the_perfect_crystal": 2.47}, {"element": "N", "count": 3, "mean_charge": -2.17, "in_the_perfect_crystal": -2.24}]}}}, "second_code": {"method": "Our DFT code repeated the stable states in r²SCAN as single points on VASP's structures and spins, with its own PAW files and its own energies of the elements. It then searched each for a lower electronic state, with the spin free and the atoms held. The structures, the band edges, any change in a larger supercell and any hydrogen-like estimate are taken from the first calculation, so those aren't checked.", "levels_above_valence_band": {"(+3/+2)": {"VASP_eV": 0.12, "dft_eV": 0.16, "difference_as_percent_of_the_gap": 1.0}, "(+2/+1)": {"VASP_eV": 1.0, "dft_eV": 1.03, "difference_as_percent_of_the_gap": 1.0}, "(+1/0)": {"VASP_eV": 1.89, "dft_eV": 1.92, "difference_as_percent_of_the_gap": 0.9}, "(0/−1)": {"VASP_eV": 2.59, "dft_eV": 2.56, "difference_as_percent_of_the_gap": -0.8}, "(−1/−2)": {"VASP_eV": 3.46, "dft_eV": 3.45, "difference_as_percent_of_the_gap": -0.3}, "(−2/−3)": {"VASP_eV": 3.71, "dft_eV": 3.72, "difference_as_percent_of_the_gap": 0.4}}, "formation_energy_from_the_elements_in_mid_gap": {"VASP_eV": 4.75, "dft_eV": 4.72, "difference_as_percent": -0.6}, "search_by_charge": {"+3": "It found no state more than 0.05 eV lower.", "+2": "It found no state more than 0.05 eV lower.", "+1": "It found no state more than 0.05 eV lower.", "0": "It found no state more than 0.05 eV lower.", "−1": "It found no state more than 0.05 eV lower.", "−2": "It found no state more than 0.05 eV lower.", "−3": "It found no state more than 0.05 eV lower."}}, "g0w0": {"method": "Our DFT code ran G₀W₀ from r²SCAN, without spin–orbit coupling, on the host's own cell, with a k-mesh of 4×3×4, and on the defect's closed shells, with the supercell's 72 sites and one k-point. A closed shell's quasiparticle gives the level with the atoms held, and our own code corrects that for the cell's size, taking its charge as a point. VASP's energy of the relaxation that follows is added where an electron leaves, and subtracted where one arrives. A level that takes several electrons at once is the mean of its steps. These levels weren't converged in the cell's size or checked against measurements, and a d or f level can depend strongly on the functional from which G₀W₀ starts.", "host's_gap_eV": 4.09, "levels": {"(+3/+2)": {"r²SCAN's_level_as_percent_of_HSE06's_gap": 3, "G₀W₀'s_level_above_its_valence_band_eV": -0.11, "as_percent_of_its_gap": -3, "steps": [{"from_charge": 2, "to_charge": 3, "G₀W₀'s_level_with_the_atoms_held_eV": -0.39, "r²SCAN's_relaxation_energy_eV": 0.22, "change_in_a_larger_supercell_eV": 0.05}]}, "(+2/+1)": {"r²SCAN's_level_as_percent_of_HSE06's_gap": 27, "G₀W₀'s_level_above_its_valence_band_eV": 0.91, "as_percent_of_its_gap": 22, "steps": [{"from_charge": 2, "to_charge": 1, "G₀W₀'s_level_with_the_atoms_held_eV": 1.53, "r²SCAN's_relaxation_energy_eV": 0.59, "change_in_a_larger_supercell_eV": -0.03}]}, "(+1/0)": {"r²SCAN's_level_as_percent_of_HSE06's_gap": 51, "G₀W₀'s_level_above_its_valence_band_eV": 1.89, "as_percent_of_its_gap": 46, "steps": [{"from_charge": 0, "to_charge": 1, "G₀W₀'s_level_with_the_atoms_held_eV": 1.52, "r²SCAN's_relaxation_energy_eV": 0.47, "change_in_a_larger_supercell_eV": -0.1}]}}}}, "HSE06": {"method": {"name": "HSE06 supercell at one k-point, with the atoms relaxed from where r²SCAN left them after a search in PBEsol, and also from where the other hybrid did, and corrected for its size, with r²SCAN's changes of energy in a larger supercell of 144 atoms", "program": "Our DFT code, after the semilocal runs in VASP 6.6.1, with our own scripts for the search, the relaxations and the size correction", "known_error": "As it's run here, against 33 measured levels of 4d and 5d metals on a site (21 in Si or Ge), this method was 0.12 eV off on average, or 10% of the gap (32% at worst), and mostly too high, where guessing mid-gap is 26% off. Any that it didn't find in the gap (6) count as at its edge. That passed our mark. The tests of the method as it's run here weren't blind: the calculation, and our rules for which values count, were refined after results on those cases had been seen, though nothing was fitted to them."}, "values": {"host_band_gap_eV": 3.73, "stable_charges": [2, 1, 0, -1, -2], "transition_levels": [{"charges": "+2/+1", "above_valence_band_eV": 0.8, "below_conduction_band_eV": 2.93}, {"charges": "+1/0", "above_valence_band_eV": 1.71, "below_conduction_band_eV": 2.02}, {"charges": "0/-1", "above_valence_band_eV": 2.38, "below_conduction_band_eV": 1.35}, {"charges": "-1/-2", "above_valence_band_eV": 3.39, "below_conduction_band_eV": 0.34}], "capture_of_a_carrier": {"charge_before": 1, "captures": "electron", "zero_phonon_line_eV": 2.02, "relaxation_energy_eV": 0.6, "mean_phonon_energy_meV": 81, "huang_rhys_factor": 7.3, "classical_barrier_to_nonradiative_capture_eV": 0.86, "emission_peak_if_radiative_eV": 1.43, "emission_width_at_300_K_eV": 0.54}}}, "DD-RSH-CAM": {"method": {"name": "DD-RSH-CAM supercell at one k-point, with the atoms relaxed from where r²SCAN left them after a search in PBEsol, and also from where the other hybrid did, and corrected for its size, with r²SCAN's changes of energy in a larger supercell of 144 atoms", "program": "Our DFT code, after the semilocal runs in VASP 6.6.1, with our own scripts for the search, the relaxations and the size correction", "known_error": "As it's run here, against 31 measured levels of 4d and 5d metals on a site (21 in Si or Ge), this method was 0.17 eV off on average, or 13% of the gap (32% at worst), and mostly too high, where guessing mid-gap is 25% off. Any that it didn't find in the gap (6) count as at its edge. That passed our mark. It gave no value for 2 more. The tests of the method as it's run here weren't blind: the calculation, and our rules for which values count, were refined after results on those cases had been seen, though nothing was fitted to them."}, "values": {"host_band_gap_eV": 4.26, "stable_charges": [4, 2, 1, 0, -1, -2], "transition_levels": [{"charges": "+4/+2", "above_valence_band_eV": 0.1, "below_conduction_band_eV": 4.15}, {"charges": "+2/+1", "above_valence_band_eV": 1.13, "below_conduction_band_eV": 3.13}, {"charges": "+1/0", "above_valence_band_eV": 1.96, "below_conduction_band_eV": 2.3}, {"charges": "0/-1", "above_valence_band_eV": 2.58, "below_conduction_band_eV": 1.68}, {"charges": "-1/-2", "above_valence_band_eV": 4.0, "below_conduction_band_eV": 0.26}], "capture_of_a_carrier": {"charge_before": 1, "captures": "electron", "zero_phonon_line_eV": 2.3, "relaxation_energy_eV": 0.8, "mean_phonon_energy_meV": 80, "huang_rhys_factor": 10.0, "classical_barrier_to_nonradiative_capture_eV": 0.71, "emission_peak_if_radiative_eV": 1.5, "emission_width_at_300_K_eV": 0.62}}}}, "agreement": "The functionals r²SCAN, HSE06 and DD-RSH-CAM agree that this defect can turn positive (a donor level) or negative (an acceptor level), but not on its charges: in r²SCAN it is stable at a charge of +3, +2, +1, 0, −1, −2 and −3; in HSE06 at +2, +1, 0, −1 and −2; in DD-RSH-CAM at +4, +2, +1, 0, −1 and −2. A level counts here however deep it is, and needn't dope the crystal. Of the levels that can be compared, (0/−1) differs most: r²SCAN, HSE06 and DD-RSH-CAM put it 70%, 64% and 61% of the way up their gaps, and differ by 9% of the gap. These results aren't independent: the hybrids start from r²SCAN's structures and spins, or from each other's, and try no other charge, and r²SCAN takes HSE06's band edges. At a charge of 0 their spins differ, with a net moment of 0 μB in r²SCAN, 0 μB in HSE06 and 2 μB in DD-RSH-CAM.", "formation_energy_from_the_elements_in_mid_gap": {"about": "The guest comes from its element at 0 K, and any atom that it replaces returns to its own, so no compound limits their chemical potentials. The Fermi level is in the middle of HSE06's gap, and each method has its own lowest charge there. The elements have r²SCAN's structures and magnetic orders in each method, but for weak moments and moves worth under 0.05 eV, and any change that r²SCAN found in a larger supercell is added in each. Unless it's noted otherwise, the r²SCAN and rev-vdW-DF2 values are VASP's, shifted by our DFT code's difference from it on single points in r²SCAN. The HSE06 value comes from the same code and supercells as its levels, with no dispersion forces. The rev-vdW-DF2 value comes from single points in VASP on r²SCAN's structures and spins, at each charge within 0.5 eV of the lowest in r²SCAN. HSE06's and rev-vdW-DF2's formation energies haven't been checked against measurements. The charge in mid-gap is +1 in r²SCAN, 0 in HSE06, 0 in rev-vdW-DF2. HSE06's value rests on elemental Rh and Y, and a hybrid is poorly suited to a metal with partly filled d bands.", "r²SCAN": {"program": "VASP, shifted towards our DFT code", "charge": 1, "energy_eV": 4.72}, "HSE06": {"program": "our DFT code", "charge": 0, "energy_eV": 4.5, "by_charge_with_fermi_level_at_valence_band_top_eV": {"+2": 2.0, "+1": 2.8, "0": 4.5, "−1": 6.88, "−2": 10.27}}, "rev-vdW-DF2": {"program": "VASP, shifted towards our DFT code", "charge": 0, "energy_eV": 4.57}, "agreement": {"on_the_sign": "they agree", "spread_eV": 0.22, "spread_as_percent_of_the_mean_size": 5}}, "explaining_quantities": {"about": "These are for the first supercell, and the charges that came out stable, except those whose energy is only an estimate. Each functional relaxes from the last one's structure, and stops once it's predicted to gain under 8 meV more (16 in r²SCAN, after its first step), so distances may be a few hundredths of an Å off its own minimum, or still the last one's. One k-point can split bonds that should be equal, by as much as 6% for a soft centre in a narrow gap, and so a splitting of that size doesn't show a real distortion. A guest's move off its site may be false too. Orbitals are Kohn–Sham ones at the supercell's one k-point, which misses the band edges, and count from that functional's own valence-band top with no correction for the cell's charge, so they aren't transition levels. The nearest atoms needn't all be bonded.", "host_band_edges_on_r²SCAN's_structure_with_the_mean_potentials_aligned": {"r²SCAN": {"valence_band_top_eV": 0.0, "conduction_band_bottom_eV": 2.99}, "HSE06": {"valence_band_top_eV": -0.67, "conduction_band_bottom_eV": 3.04}}, "host_static_permittivity_in_r²SCAN_principal_values": [9.7, 9.8, 11.6], "r²SCAN": {"moments_and_shares": "within VASP's atomic spheres", "nearest_atoms_of_the_replaced_atom_Å": {"N": [2.13, 2.13, 2.2, 2.21]}, "by_charge": {"+3": {"nearest_atoms_Å": {"N": [1.88, 1.88, 1.94, 1.97]}, "guest_off_its_site_Å": 0.02, "largest_move_of_a_host_atom_Å": 0.29, "the_cell's_moment_μB": 1, "moment_on_the_guest_μB": 0.31, "highest_filled_orbital": {"eV": -0.12, "percent_on_the_guest": 5}, "lowest_empty_orbital": {"eV": 0.19, "percent_on_the_guest": 34}}, "+2": {"nearest_atoms_Å": {"N": [1.87, 1.88, 1.99, 2.03]}, "guest_off_its_site_Å": 0.06, "largest_move_of_a_host_atom_Å": 0.25, "the_cell's_moment_μB": 0, "highest_filled_orbital": {"eV": 0.13, "percent_on_the_guest": 37}, "lowest_empty_orbital": {"eV": 1.03, "percent_on_the_guest": 50}}, "+1": {"nearest_atoms_Å": {"N": [1.95, 1.96, 2.02, 2.03]}, "guest_off_its_site_Å": 0.05, "largest_move_of_a_host_atom_Å": 0.25, "the_cell's_moment_μB": 1, "moment_on_the_guest_μB": 0.53, "highest_filled_orbital": {"eV": 0.78, "percent_on_the_guest": 47}, "lowest_empty_orbital": {"eV": 1.59, "percent_on_the_guest": 58}}, "0": {"is_settled": false, "nearest_atoms_Å": {"N": [2.01, 2.01, 2.05, 2.08]}, "guest_off_its_site_Å": 0.1, "largest_move_of_a_host_atom_Å": 0.26, "the_cell's_moment_μB": 0, "highest_filled_orbital": {"eV": 1.45, "percent_on_the_guest": 60}, "lowest_empty_orbital": {"eV": 2.25, "percent_on_the_guest": 59}}, "-1": {"nearest_atoms_Å": {"N": [2.11, 2.13, 2.13, 2.14]}, "guest_off_its_site_Å": 0.18, "largest_move_of_a_host_atom_Å": 0.15, "the_cell's_moment_μB": 3, "moment_on_the_guest_μB": 1.85, "highest_filled_orbital": {"eV": 1.47, "percent_on_the_guest": 47}, "lowest_empty_orbital": {"eV": 2.56, "percent_on_the_guest": 70}}, "-2": {"is_settled": false, "nearest_atoms_Å": {"N": [2.07, 2.16, 2.17, 2.36]}, "guest_off_its_site_Å": 0.42, "largest_move_of_a_host_atom_Å": 0.25, "the_cell's_moment_μB": 2, "moment_on_the_guest_μB": 1.26, "highest_filled_orbital": {"eV": 2.09, "percent_on_the_guest": 72}, "lowest_empty_orbital": {"eV": 3.15, "percent_on_the_guest": 74}}, "-3": {"nearest_atoms_Å": {"N": [2.08, 2.19, 2.2], "Al": [2.39]}, "guest_off_its_site_Å": 0.66, "largest_move_of_a_host_atom_Å": 0.88, "the_cell's_moment_μB": 1, "moment_on_the_guest_μB": 0.66, "highest_filled_orbital": {"eV": 1.97, "percent_on_the_guest": 56}, "lowest_empty_orbital": {"eV": 3.09, "percent_on_the_guest": 66}}}}, "HSE06": {"moments_and_shares": "Hirshfeld's and Voronoi's, in our DFT code", "nearest_atoms_of_the_replaced_atom_Å": {"N": [2.12, 2.12, 2.19, 2.21]}, "by_charge": {"+2": {"nearest_atoms_Å": {"N": [1.85, 1.85, 1.95, 1.99]}, "guest_off_its_site_Å": 0.05, "largest_move_of_a_host_atom_Å": 0.27, "the_cell's_moment_μB": 0, "highest_filled_orbital": {"eV": 0.07, "percent_on_the_guest": 20}, "lowest_empty_orbital": {"eV": 2.08, "percent_on_the_guest": 39}}, "+1": {"nearest_atoms_Å": {"N": [1.93, 1.93, 1.99, 2.0]}, "guest_off_its_site_Å": 0.05, "largest_move_of_a_host_atom_Å": 0.26, "the_cell's_moment_μB": 1, "moment_on_the_guest_μB": 0.55, "highest_filled_orbital": {"eV": 0.74, "percent_on_the_guest": 32}, "lowest_empty_orbital": {"eV": 2.62, "percent_on_the_guest": 45}}, "0": {"nearest_atoms_Å": {"N": [1.99, 1.99, 2.03, 2.06]}, "guest_off_its_site_Å": 0.1, "largest_move_of_a_host_atom_Å": 0.27, "the_cell's_moment_μB": 0, "highest_filled_orbital": {"eV": 1.39, "percent_on_the_guest": 42}, "lowest_empty_orbital": {"eV": 3.28, "percent_on_the_guest": 42}}, "-1": {"nearest_atoms_Å": {"N": [2.11, 2.11, 2.11, 2.12]}, "guest_off_its_site_Å": 0.16, "largest_move_of_a_host_atom_Å": 0.14, "the_cell's_moment_μB": 3, "moment_on_the_guest_μB": 1.92, "highest_filled_orbital": {"eV": 1.48, "percent_on_the_guest": 35}, "lowest_empty_orbital": {"eV": 3.66, "percent_on_the_guest": 53}}, "-2": {"nearest_atoms_Å": {"N": [2.08, 2.17, 2.17, 2.32]}, "guest_off_its_site_Å": 0.38, "largest_move_of_a_host_atom_Å": 0.23, "the_cell's_moment_μB": 2, "moment_on_the_guest_μB": 1.36, "highest_filled_orbital": {"eV": 2.13, "percent_on_the_guest": 55}, "lowest_empty_orbital": {"eV": 4.31, "percent_on_the_guest": 47}}}}, "DD-RSH-CAM": {"moments_and_shares": "Hirshfeld's and Voronoi's, in our DFT code", "nearest_atoms_of_the_replaced_atom_Å": {"N": [2.12, 2.12, 2.19, 2.21]}, "by_charge": {"+4": {"nearest_atoms_Å": {"N": [1.83, 1.84, 1.95, 1.96]}, "guest_off_its_site_Å": 0.45, "largest_move_of_a_host_atom_Å": 0.94, "the_cell's_moment_μB": 0, "highest_filled_orbital": {"eV": -0.12, "percent_on_the_guest": 0}, "lowest_empty_orbital": {"eV": 2.67, "percent_on_the_guest": 40}}, "+2": {"nearest_atoms_Å": {"N": [1.86, 1.86, 1.94, 1.97]}, "guest_off_its_site_Å": 0.02, "largest_move_of_a_host_atom_Å": 0.26, "the_cell's_moment_μB": 0, "highest_filled_orbital": {"eV": -0.02, "percent_on_the_guest": 12}, "lowest_empty_orbital": {"eV": 2.87, "percent_on_the_guest": 39}}, "+1": {"nearest_atoms_Å": {"N": [1.92, 1.93, 1.99, 2.0]}, "guest_off_its_site_Å": 0.05, "largest_move_of_a_host_atom_Å": 0.25, "the_cell's_moment_μB": 1, "moment_on_the_guest_μB": 0.61, "highest_filled_orbital": {"eV": 0.64, "percent_on_the_guest": 28}, "lowest_empty_orbital": {"eV": 3.55, "percent_on_the_guest": 38}}, "0": {"nearest_atoms_Å": {"N": [1.96, 1.96, 2.13, 2.14]}, "guest_off_its_site_Å": 0.05, "largest_move_of_a_host_atom_Å": 0.21, "the_cell's_moment_μB": 2, "moment_on_the_guest_μB": 1.39, "highest_filled_orbital": {"eV": 1.01, "percent_on_the_guest": 30}, "lowest_empty_orbital": {"eV": 3.51, "percent_on_the_guest": 38}}, "-1": {"nearest_atoms_Å": {"N": [2.11, 2.12, 2.14, 2.14]}, "guest_off_its_site_Å": 0.12, "largest_move_of_a_host_atom_Å": 0.1, "the_cell's_moment_μB": 3, "moment_on_the_guest_μB": 2.1, "highest_filled_orbital": {"eV": 1.27, "percent_on_the_guest": 29}, "lowest_empty_orbital": {"eV": 4.69, "percent_on_the_guest": 51}}, "-2": {"nearest_atoms_Å": {"N": [2.09, 2.2, 2.2, 2.32]}, "guest_off_its_site_Å": 0.34, "largest_move_of_a_host_atom_Å": 0.22, "the_cell's_moment_μB": 2, "moment_on_the_guest_μB": 1.53, "highest_filled_orbital": {"eV": 2.2, "percent_on_the_guest": 53}, "lowest_empty_orbital": {"eV": 5.24, "percent_on_the_guest": 6}}}}}, "structure": {"host": {"relaxed_in": "r²SCAN", "relaxed_by": "our DFT code", "cell": {"a": 11.845, "b": 3.271, "c": 5.736, "beta": 118.34}, "sites": [["Y", "2a", 0, 0, 0], ["Al", "2a", 0.2359, 0, 0.8852], ["Al", "2a", 0.4979, 0, 0.4855], ["Al", "2a", 0.7508, 0, 0.414], ["N", "2a", 0.053, 0, 0.6809], ["N", "2a", 0.3036, 0, 0.2896], ["N", "2a", 0.5731, 0, 0.2669], ["N", "2a", 0.7878, 0, 0.784]], "starting_structure": "an ordered model of a disordered alloy, made by putting other elements into a structure from the Materials Project or the Crystallography Open Database and relaxing it with the learned potential PET-OMat"}, "defect_in_r²SCAN": {"supercell_vectors_Å": [[0.0, -9.812, 0.0], [9.133, 0.0, 5.029], [-8.634, -4.906, 5.067]], "the_16_nearest_atoms_from_the_guest_by_charge_Å": {"+3": [["N", 0.11, -1.36, 1.29], ["N", 0.11, 1.37, 1.29], ["N", 1.32, 0.0, -1.42], ["N", -1.72, 0.0, -0.95], ["Al", 3.14, 0.0, -0.47], ["Y", 0.02, -3.22, 0.04], ["Y", 0.02, 3.23, 0.05], ["Al", -1.26, 0.0, -2.97], ["N", 2.88, 0.0, 1.51], ["Al", 1.92, -1.58, 2.1], ["Al", -1.44, -1.59, 2.45], ["Al", -1.45, 1.6, 2.45], ["Al", 1.93, 1.59, 2.1], ["Al", -2.8, 1.7, -0.5], ["Al", -2.8, -1.7, -0.5], ["Al", 1.3, 1.71, -2.57]], "+2": [["N", 0.08, -1.41, 1.24], ["N", 0.08, 1.41, 1.24], ["N", 1.29, 0.0, -1.51], ["N", -1.74, 0.01, -1.04], ["Al", 3.07, 0.01, -0.56], ["N", 2.83, 0.0, 1.44], ["Al", 1.87, -1.58, 2.04], ["Al", 1.87, 1.59, 2.04], ["Y", -0.04, -3.21, -0.03], ["Y", -0.04, 3.23, -0.03], ["Al", -1.47, -1.58, 2.4], ["Al", -1.47, 1.59, 2.4], ["Al", -1.31, 0.0, -3.0], ["Al", -2.83, -1.66, -0.56], ["Al", -2.82, 1.68, -0.57], ["Al", 1.26, -1.68, -2.63]], "+1": [["N", 0.09, -1.39, 1.38], ["N", 0.09, 1.39, 1.38], ["N", 1.32, 0.0, -1.52], ["N", -1.76, 0.0, -1.02], ["Al", 3.07, 0.0, -0.5], ["Y", -0.01, -3.17, 0.07], ["Y", -0.02, 3.17, 0.07], ["Al", -1.31, 0.0, -2.94], ["Al", 1.84, -1.56, 2.13], ["Al", 1.84, 1.56, 2.13], ["N", 2.85, 0.0, 1.52], ["Al", -1.42, -1.56, 2.49], ["Al", -1.42, 1.57, 2.49], ["Al", -2.8, -1.65, -0.5], ["Al", -2.8, 1.65, -0.5], ["Al", 1.29, -1.66, -2.57]], "0, not settled": [["N", 0.05, -1.38, 1.47], ["N", 0.05, 1.38, 1.47], ["N", 1.3, 0.0, -1.59], ["N", -1.8, 0.0, -1.04], ["Al", 2.99, 0.0, -0.5], ["Y", -0.05, -3.11, 0.11], ["Y", -0.05, 3.11, 0.11], ["Al", 1.78, -1.54, 2.17], ["Al", 1.78, 1.55, 2.17], ["N", 2.81, 0.0, 1.54], ["Al", -1.35, 0.0, -2.91], ["Al", -2.81, -1.62, -0.49], ["Al", -2.81, 1.63, -0.49], ["Al", 1.25, -1.65, -2.56], ["Al", 1.25, 1.66, -2.55], ["Al", -1.44, -1.55, 2.53]], "-1": [["N", -1.89, 0.01, -0.95], ["N", 0.24, -1.48, 1.51], ["N", 0.24, 1.49, 1.51], ["N", 1.57, 0.0, -1.44], ["Al", -1.26, 0.0, -2.78], ["Y", 0.1, -3.14, 0.17], ["Y", 0.1, 3.15, 0.17], ["Al", -2.7, -1.62, -0.4], ["Al", 3.16, 0.0, -0.38], ["Al", -2.7, 1.63, -0.4], ["Al", 1.45, -1.62, -2.42], ["Al", 1.44, 1.63, -2.42], ["Al", -1.24, -1.57, 2.59], ["Al", -1.24, 1.58, 2.59], ["Al", 1.93, -1.56, 2.24], ["Al", 1.93, 1.57, 2.24]], "-2, not settled": [["N", -1.69, -0.01, -1.2], ["N", 0.63, 1.47, 1.46], ["N", 0.63, -1.48, 1.45], ["N", 1.84, -0.01, -1.48], ["Al", -2.35, 1.62, -0.52], ["Al", -2.36, -1.64, -0.52], ["Al", -0.94, -0.01, -2.91], ["Al", -0.88, 1.56, 2.49], ["Al", -0.88, -1.57, 2.49], ["Y", 0.42, 3.07, 0.08], ["Y", 0.42, -3.09, 0.08], ["Al", 1.75, 1.59, -2.48], ["Al", 1.75, -1.6, -2.48], ["Al", 3.43, -0.01, -0.44], ["Al", 2.3, 1.55, 2.16], ["Al", 2.3, -1.56, 2.16]], "-3": [["N", 0.84, -0.01, -1.91], ["N", -0.52, 1.45, 1.56], ["N", -0.51, -1.46, 1.56], ["Al", 2.28, -0.01, -0.7], ["N", -2.46, -0.01, -0.86], ["Al", 1.15, 1.48, 2.32], ["Al", 1.15, -1.5, 2.32], ["Y", -0.53, 3.07, 0.19], ["Y", -0.53, -3.08, 0.19], ["Al", 0.7, 1.7, -2.56], ["Al", 0.7, -1.72, -2.57], ["Al", -1.92, -0.01, -2.68], ["N", 2.28, -0.01, 2.51], ["Al", -1.97, 1.56, 2.63], ["Al", -1.97, -1.58, 2.63], ["Al", -3.29, 1.6, -0.33]]}}}, "notes": {"on all the methods": ["Charges from +4 to −4 were calculated, in a supercell of 72 atoms whose images lie 9.8 Å apart. There, at one mean-value k-point, away from Γ, VASP relaxed 105 defect structures with PBEsol, and then, with r²SCAN, the best at each charge that the defect held. A relaxation stops, often at its first step in the second functional, once it is predicted to gain under 4 meV more in the first or 8 meV in the second (16 after its first step), and that gain is counted. One that runs out of steps may have up to 50 meV left. The size correction (after Kumagai and Oba) uses a static permittivity of 9.7 to 11.6 by axis. Of the structures in PBEsol, 36 began from random distortions, at charges of +3, +2, +1, 0, −1, −2 and −3. Where PBEsol left other forms near the best there, the lowest few were relaxed in r²SCAN too. Last, eight in PBEsol began from the best structure of a nearby charge. That stage found no clearly lower state that is counted. Since the first supercell's size can decide between close structures, one more of them, at a charge of −2, was relaxed in r²SCAN in a larger one too. No clearly lower state came of that.", "An electron that might trap itself beside it wasn't sought.", "Only the nearest neighbours are listed, so longer bonds may be left out.", "Every value leaves out spin–orbit coupling, which in r²SCAN hardly changes the host's gap.", "The host was relaxed with its symmetry kept. On a coarser k-mesh that both codes took, VASP's gap with the supercell's PAW files differs from our DFT code's in HSE06 by −0.021 eV (−0.6%), and in DD-RSH-CAM by −0.032 eV (−0.8%).", "DD-RSH-CAM's share of exact exchange comes from the electronic permittivity in r²SCAN, and wasn't made self-consistent. Fitted to the screening in the random-phase approximation on r²SCAN's bands, its inverse range is 1.39 Å⁻¹.", "The search can still miss a lower structure. In 91 settled defects of a random sample, twelve further random starting structures at each charge that they held lowered the least energy at some Fermi level by over 0.1 eV in 11, in r²SCAN's first supercell. The median of those falls was 0.4 eV (17% of the gap), and the largest 1.9 eV. Counting unstable charges too, 27 of 424 states fell by over 0.1 eV. This record's values include no such further random structures.", "To scale any error here, 0.1 eV is 2.7% of this crystal's gap in HSE06. The tests and other runs of ours that the methods' notes cite mostly used earlier builds of the programs."], "on r²SCAN": ["Aligned by the mean electrostatic potential, HSE06's valence-band top lies 0.67 eV below r²SCAN's, and its conduction-band bottom 0.05 eV above r²SCAN's, whose gap is 2.99 eV with the supercell's settings. Unless it is said below, a deep level stays put while those edges move, so its depth changes by that edge's shift.", "With r²SCAN, VASP also relaxed the states that are stable or nearly so in a larger supercell, of 144 atoms whose images lie 12.4 Å apart, and corrected them likewise. That changed their energies by −0.11 eV at +3, −0.06 eV at +2, −0.09 eV at +1, −0.19 eV at 0, −0.15 eV at −1, −0.27 eV at −2 and −0.32 eV at −3. The results include those changes, while the structures and the relaxation that follows a capture are the first cell's. Any other charge takes the change of the nearest one that was repeated. Counting from the valence-band top, the first cell alone gave (+3/+2) at 0.07 eV; (+2/+1) at 1.03 eV; (+1/0) at 1.99 eV; (0/−1) at 2.55 eV; (−1/−2) at 3.58 eV. A still larger cell might move (+1/0) and (−1/−2) by up to as much again, either way.", "At a charge of 0, it has 4 N at 2.01 to 2.08 Å, where Y had 4 N at 2.12 to 2.21 Å. At a charge of −1, with three unpaired electrons and 73% of the atoms' spin on one Rh, it has 4 N at 2.13 Å, where Y had 4 N at 2.12 to 2.21 Å. At a charge of +1, with one unpaired electron and 63% of the atoms' spin on one Rh, it has 4 N at 1.95 to 2.03 Å, where Y had 4 N at 2.12 to 2.21 Å. At a charge of +2, it has 4 N at 1.87 to 2.03 Å, where Y had 4 N at 2.12 to 2.21 Å. At a charge of −2, with two unpaired electrons and 75% of the atoms' spin on one Rh, it has 4 N at 2.07 to 2.36 Å, where Y had 4 N at 2.12 to 2.21 Å, and lies 0.4 Å off the site.", "At a charge of +4 it or the atoms near it can rearrange, but the best such structure that was found misses being stable by 0.72 eV where it comes nearest: it has 4 N at 1.87 to 1.98 Å, where Y had 4 N at 2.12 to 2.21 Å, and lies 0.4 Å off the site, and 2 N atoms have moved 0.9 Å off their sites, and two N have formed a bond of 1.46 Å.", "These energies put the crystal 276 meV per atom above its competing phases of other formulas, so it is taken as level with them, which narrows the chemical potentials' range or fixes them.", "At a charge of 0 the defect can capture a hole from the valence-band top, which frees 1.89 eV. The atoms then move, by 1.3 amu^½ Å in mass-weighted distance, and give 0.47 eV to phonons, so the emission peaks at 1.42 eV. Of that relaxation, 0.19 eV is the correction for the cell's size, mostly for the ions' polarisation beyond it. The motion and its forces are only those within the cell. By the forces that set off that motion, the phonons' mean energy is 73 meV, and so the Huang–Rhys factor is 6.4. That makes the band 0.44 eV wide at half its height in the cold, and 0.46 eV at 300 K. The two states' parabolas cross 1.1 eV up, which is the classical barrier to capture without light. Any error in HSE06's gap passes into these energies. Stiff modes rule the phonons' mean energy, so the Huang–Rhys factor is a lower bound. This isn't the light of a transition within Rh's own d or f shells, which wasn't calculated. The hole is taken from its band's edge, though by this method it first traps itself in this crystal, by perhaps 0.18 eV, which would lower the zero-phonon line by as much. In our tests of an earlier version of this method in GaN, emission peaks were 0.15 to 0.9 eV too low, or 4 to 26% of its gap.", "Where Rh has a partly filled d or f shell, its levels are less sure, since r²SCAN misplaces such a shell. The spin isn't settled, since in the first supercell, with two unpaired electrons the charge of 0 lies only about 0.05 eV higher than with none; and with no unpaired electrons the charge of −2 lies only about 0.13 eV higher than with two. That near the valence-band top, and at so high a charge, (+3/+2) may not lie in the gap at all, given the error of the correction for the cell's size. That near the conduction-band bottom, and at so high a charge, (−1/−2) and (−2/−3) may not lie in the gap at all, given the error of the correction for the cell's size.", "N₂ is taken as no richer than at 1000 K and 1 bar, and all else is at 0 K. With the Fermi level less than 0.46 eV above the valence-band top its energy is below zero, so it would form until it had pushed the Fermi level back. No growth is in equilibrium with so unstable a crystal. ", "At a charge of −4, where it isn't stable, the last carriers may be the band's own, which only so small a cell holds near the defect. The size correction reaches 3.1 eV in the first supercell, so the energy at a charge of +4, +3, −3 and −4 is less sure. The level (+3/+2) lies inside r²SCAN's own valence band, and would leave the gap if it moved with that edge to HSE06's. The level (−2/−3) lies inside r²SCAN's own conduction band, and would leave the gap if it moved with that edge to HSE06's. By this method, the last hole at a charge of +3 is bound hardly more deeply, if at all, than one that traps itself in the perfect crystal, which gains perhaps 0.18 eV with its self-interaction avoided. So it may belong or pass to the host, and that charge may not be stable. Its structure at a charge of +3 and −3 isn't described here, and may differ by bonds that are broken or made. HSE06 often makes so wide a gap too narrow, by a few tenths of an eV or, in the widest, by over 2 eV, so levels may lie further from one edge or both than is given, and one just inside the true gap may be missed. The edges' error also passes into the formation energies of charged states, and of those with a shallow or localised carrier.", "The chemical potentials rest on energies at 0 K in r²SCAN, by our DFT code, of the elements, the host and any competing phases, each relaxed within its symmetry and searched for lower magnetic states in small cells. Those phases were picked from lists of known and predicted crystals by earlier calculations and learned potentials' estimates, so one may have been missed. Unmeasured cells that seem to be only the host with a little of the guest weren't counted."], "on HSE06": ["Our DFT code then relaxed the perfect cell and 14 of the defect's structures in HSE06, on the same lattice. The perfect cell's atoms moved by up to 0.01 Å, which gained 0.02 eV, and the defect's structures were given the same moves beforehand. The valence-band top and the gap of 3.73 eV are HSE06's by our DFT code for the crystal's own cell, whose atoms were relaxed likewise, but on a k-mesh and with its symmetry kept. That widened the gap by 0.02 eV.", "At each structure's end our DFT code searched for a lower electronic state, with the net spin free. The atoms were held in that search, so it can miss a state that is lower only once they have moved. For the states that count it found none more than 0.03 eV lower.", "At a charge of 0 the defect was also relaxed from the structure and spin that it has in DD-RSH-CAM, which gave no clearly lower state that it holds tightly.", "With r²SCAN, VASP also relaxed the states that are stable or nearly so in a larger supercell, of 144 atoms whose images lie 12.4 Å apart, and corrected them likewise. That changed their energies by −0.11 eV at +3, −0.06 eV at +2, −0.09 eV at +1, −0.19 eV at 0, −0.15 eV at −1, −0.27 eV at −2 and −0.32 eV at −3. HSE06 wasn't run in that cell, and its energies at those charges are given the same changes. A still larger cell might move a level by up to as much again, either way. Any other charge takes the change of the nearest one that was repeated.", "As the Fermi level rises through the gap, the defect's charge goes from +2 to +1, then 0, then −1, then −2. (+2/+1) lies 0.80 eV above the valence-band top and 2.93 eV below the conduction-band bottom. (+1/0) lies 1.71 eV above the valence-band top and 2.02 eV below the conduction-band bottom. (0/−1) lies 2.38 eV above the valence-band top and 1.35 eV below the conduction-band bottom. (−1/−2) lies 3.39 eV above the valence-band top and 0.34 eV below the conduction-band bottom.", "Counting from the valence-band top, the study from r²SCAN's energies, in HSE06's gap of 3.71 eV on r²SCAN's structure, has (+3/+2) at 0.12 eV; (+2/+1) at 1.00 eV; (+1/0) at 1.89 eV; (0/−1) at 2.59 eV; (−1/−2) at 3.46 eV; (−2/−3) at 3.71 eV.", "At a charge of 0, it has 4 N at 1.99 to 2.06 Å, where Y had 4 N at 2.12 to 2.21 Å. At a charge of +1, with one unpaired electron and 54% of the atoms' spin on one Rh, it has 4 N at 1.93 to 2.00 Å, where Y had 4 N at 2.12 to 2.21 Å. At a charge of −1, with three unpaired electrons and 64% of the atoms' spin on one Rh, it has 4 N at 2.12 Å, where Y had 4 N at 2.12 to 2.21 Å. At a charge of +2, it has 4 N at 1.85 to 1.99 Å, where Y had 4 N at 2.12 to 2.21 Å. At a charge of −2, with two unpaired electrons and 68% of the atoms' spin on one Rh, it has 4 N at 2.08 to 2.32 Å, where Y had 4 N at 2.12 to 2.21 Å, and lies 0.4 Å off the site.", "At a charge of +4 it can rearrange, but the best such structure that was found misses being stable by 0.59 eV where it comes nearest: it has 4 N at 1.84 to 1.96 Å, where Y had 4 N at 2.12 to 2.21 Å, and lies 0.4 Å off the site, and 2 N atoms have moved 0.9 Å towards the defect's site, and two N have formed a bond of 1.42 Å.", "The defect's own relaxation in HSE06 gained 0.07 eV at +4, 0.08 eV at +3, 0.04 eV at +2, 0.02 eV at +1, 0.01 eV at 0, 0.01 eV at −1, 0.03 eV at −2, 0.02 eV at −3 and 0.03 eV at −4.", "At a charge of +1 the defect can capture an electron from the conduction-band bottom, which frees 2.02 eV. The atoms then move, by 1.4 amu^½ Å in mass-weighted distance, and give 0.60 eV to phonons, so the emission peaks at 1.43 eV. Of that relaxation, 0.21 eV is the correction for the cell's size, mostly for the ions' polarisation beyond it. The motion and its forces are only those within the cell. By the forces that set off that motion, the phonons' mean energy is 81 meV, and so the Huang–Rhys factor is 7.3. That makes the band 0.52 eV wide at half its height in the cold, and 0.54 eV at 300 K. The two states' parabolas cross 0.86 eV up, which is the classical barrier to capture without light. Any error in HSE06's gap passes into these energies. Stiff modes rule the phonons' mean energy, so the Huang–Rhys factor is a lower bound. This isn't the light of a transition within Rh's own d or f shells, which wasn't calculated. This hybrid's light, as it's calculated here, wasn't checked against measurement.", "Where Rh has a partly filled d or f shell, its levels are less sure, since its starting structures and spins come from semilocal functionals, and a hybrid too can misplace such a shell.", "HSE06 often makes so wide a gap too narrow, by a few tenths of an eV or, in the widest, by over 2 eV, so levels may lie further from one edge or both than is given, and one just inside the true gap may be missed."], "on DD-RSH-CAM": ["Our DFT code then relaxed the perfect cell and 14 of the defect's structures in DD-RSH-CAM, on the same lattice. The perfect cell's atoms moved by up to 0.01 Å, which gained 0.03 eV, and the defect's structures were given the same moves beforehand. The valence-band top and the gap of 4.26 eV are DD-RSH-CAM's by our DFT code for the crystal's own cell, whose atoms were relaxed likewise, but on a k-mesh and with its symmetry kept. That widened the gap by 0.04 eV. DD-RSH-CAM's share of exact exchange falls from 100% at short range to 20% at long range, which is the inverse of the crystal's electronic permittivity, and is half way between at 0.3 Å.", "At each structure's end our DFT code searched for a lower electronic state, with the net spin free. The atoms were held in that search, so it can miss a state that is lower only once they have moved. For the states that count it found none more than 0.03 eV lower.", "At a charge of 0 the defect was also relaxed from the structure and spin that it has in HSE06, which gave no clearly lower state that it holds tightly.", "With r²SCAN, VASP also relaxed the states that are stable or nearly so in a larger supercell, of 144 atoms whose images lie 12.4 Å apart, and corrected them likewise. That changed their energies by −0.11 eV at +3, −0.06 eV at +2, −0.09 eV at +1, −0.19 eV at 0, −0.15 eV at −1, −0.27 eV at −2 and −0.32 eV at −3. DD-RSH-CAM wasn't run in that cell, and its energies at those charges are given the same changes. A still larger cell might move a level by up to as much again, either way. Any other charge takes the change of the nearest one that was repeated.", "As the Fermi level rises through the gap, the defect's charge goes from +4 to +2, then +1, then 0, then −1, then −2. (+4/+2) lies 0.10 eV above the valence-band top and 4.15 eV below the conduction-band bottom. It takes more than one electron at once (negative U), and there the charge +3 lies 0.13 eV higher. (+2/+1) lies 1.13 eV above the valence-band top and 3.13 eV below the conduction-band bottom. (+1/0) lies 1.96 eV above the valence-band top and 2.30 eV below the conduction-band bottom. (0/−1) lies 2.58 eV above the valence-band top and 1.68 eV below the conduction-band bottom. (−1/−2) lies 4.00 eV above the valence-band top and 0.26 eV below the conduction-band bottom.", "Counting from the valence-band top, the study from r²SCAN's energies, in HSE06's gap of 3.7 eV, has (+3/+2) at 0.12 eV; (+2/+1) at 1.00 eV; (+1/0) at 1.89 eV; (0/−1) at 2.59 eV; (−1/−2) at 3.46 eV; (−2/−3) at 3.71 eV. That puts (+3/+2) 3.59 eV, (+2/+1) 2.71 eV, (+1/0) 1.82 eV, (0/−1) 1.12 eV, (−1/−2) 0.25 eV and (−2/−3) 0.00 eV below HSE06's conduction-band bottom.", "At a charge of 0, with two unpaired electrons and 69% of the atoms' spin on one Rh, it has 4 N at 1.96 to 2.14 Å, where Y had 4 N at 2.12 to 2.21 Å. At a charge of +1, with one unpaired electron and 61% of the atoms' spin on one Rh, it has 4 N at 1.92 to 2.00 Å, where Y had 4 N at 2.12 to 2.21 Å. At a charge of −1, with three unpaired electrons and 70% of the atoms' spin on one Rh, it has 4 N at 2.11 to 2.14 Å, where Y had 4 N at 2.12 to 2.21 Å. At a charge of +2, it has 4 N at 1.86 to 1.97 Å, where Y had 4 N at 2.12 to 2.21 Å. At a charge of −2, with two unpaired electrons and 76% of the atoms' spin on one Rh, it has 4 N at 2.09 to 2.32 Å, where Y had 4 N at 2.12 to 2.21 Å, and lies 0.3 Å off the site.", "The defect's own relaxation in DD-RSH-CAM gained 0.14 eV at +4, 0.13 eV at +3, 0.08 eV at +2, 0.03 eV at +1, 0.06 eV at 0, 0.03 eV at −1, 0.07 eV at −2, 0.04 eV at −3 and 0.07 eV at −4.", "At a charge of +1 the defect can capture an electron from the conduction-band bottom, which frees 2.30 eV. The atoms then move, by 1.5 amu^½ Å in mass-weighted distance, and give 0.80 eV to phonons, so the emission peaks at 1.50 eV. Of that relaxation, 0.20 eV is the correction for the cell's size, mostly for the ions' polarisation beyond it. The motion and its forces are only those within the cell. By the forces that set off that motion, the phonons' mean energy is 80 meV, and so the Huang–Rhys factor is 10. That makes the band 0.59 eV wide at half its height in the cold, and 0.62 eV at 300 K. The two states' parabolas cross 0.71 eV up, which is the classical barrier to capture without light. Any error in DD-RSH-CAM's gap passes into these energies. Stiff modes rule the phonons' mean energy, so the Huang–Rhys factor is a lower bound. This isn't the light of a transition within Rh's own d or f shells, which wasn't calculated. This hybrid's light, as it's calculated here, wasn't checked against measurement.", "Where Rh has a partly filled d or f shell, its levels are less sure, since its starting structures and spins come from semilocal functionals, and a hybrid too can misplace such a shell. That near the valence-band top, and at so high a charge, (+4/+2) may not lie in the gap at all, given the error of the correction for the cell's size. That near the conduction-band bottom, and at so high a charge, (−1/−2) may not lie in the gap at all, given the error of the correction for the cell's size.", "In the study in r²SCAN, the last hole at a charge of +4 is bound hardly more deeply, if at all, than one that traps itself in the perfect crystal, which gains perhaps 0.18 eV with its self-interaction avoided. So it may belong or pass to the host, and that charge may not be stable."]}, "run_times": ["HSE06 single point, with a search for lower states, in our DFT code, 2 runs (72 atoms): 175 to 193 s each on 8 vCPUs (AMD EPYC).", "HSE06 relaxation, with a search for lower states, in our DFT code, 15 runs (72 atoms): 117 to 2,174 s each on 8 vCPUs (AMD EPYC, Intel Xeon).", "HSE06 band edges of the host in our DFT code (8 atoms): 15 s on 16 vCPUs (AMD EPYC).", "HSE06 relaxation of the host's own cell in our DFT code (8 atoms): 34 s on 8 vCPUs (AMD EPYC).", "HSE06 band edges of the host in our DFT code (8 atoms): 35 s on 8 vCPUs (Intel Xeon).", "DD-RSH-CAM single point, with a search for lower states, in our DFT code, 2 runs (72 atoms): 261 to 902 s each on 8 vCPUs (AMD EPYC).", "DD-RSH-CAM relaxation, with a search for lower states, in our DFT code, 15 runs (72 atoms): 179 to 4,002 s each on 8 vCPUs (AMD EPYC, Intel Xeon).", "DD-RSH-CAM band edges of the host in our DFT code (8 atoms): 25 s on 16 vCPUs (AMD EPYC).", "DD-RSH-CAM relaxation of the host's own cell in our DFT code (8 atoms): 42 s on 8 vCPUs (AMD EPYC).", "DD-RSH-CAM band edges of the host in our DFT code (8 atoms): 39 s on 8 vCPUs (AMD EPYC).", "HSE06 single point of a reference in our DFT code, 2 runs (1 to 2 atoms): 35 to 66 s each on 8 vCPUs (AMD EPYC, Intel Xeon).", "r²SCAN single point, with a search for lower states, in our DFT code, 8 runs (72 atoms): 29 to 442 s each on 8 vCPUs (AMD EPYC, Intel Xeon).", "r²SCAN single point of a reference in our DFT code, 2 runs (1 to 2 atoms): 5 to 10 s each on 8 vCPUs (Intel Xeon).", "G₀W₀ of the host in our DFT code (8 atoms): 34 s on 16 vCPUs (Intel Xeon).", "G₀W₀ of a doped supercell in our DFT code, 2 runs (72 atoms): 40 to 124 s each on 16 vCPUs (AMD EPYC, Intel Xeon)."]}